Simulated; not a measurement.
{"formula": "Na2BiInO4", "space_group": "P2/m", "property": "orbital make-up of the electronic states", "method": {"name": "r²SCAN, with Löwdin's projections of the states", "program": "our DFT code", "known_error": "In our tests on 61 crystals, our DFT code and VASP agreed within 0.05 eV on a centre and 1 point on a share nine times in ten, but another choice of orbitals often changes a share by 10 to 60% of itself, and typically moves a centre by 0.1 eV, or by 0.3 for an early metal's d and 0.7 for a metal's p."}, "notes": ["Our DFT code projects the states on free atoms' orbitals, made orthogonal by Löwdin's method, and our own script averages over energy, so counts and shares are approximate.", "A shell's centre is the mean energy of the middle 80% of its filled states, over all its element's atoms, and its marks are the means around their 10% and 90% points. Its count includes its share of the bonds, so a formally empty shell has one too.", "What a shell has below the lowest energy that is counted, as in the 2s bands of N, O and F, is left out, so its count can be short.", "Energies are from the valence-band top, and states are counted down to −12 eV, or −17 for Bi 6s and In 5s. A shell may have gaps between its marks, so its centre is a mean and needn't be a level. Weight in a distant band can pull a mark far out, and the centre too.", "The shares of the highest filled and the lowest empty state are means over any states that are degenerate with them. Those within 0.3 eV can differ, since a flatter band nearby can outweigh that state.", "The rest of the states lies in shells that aren't named, such as most elements' outer s, or in no orbital, as between the atoms. Most metals' empty p shells aren't projected on, so their neighbours' counts and shares take in part of that weight.", "These states are calculated without spin–orbit coupling, which would split Bi 6p and In 5p.", "The remaining notes are on the crystal's structure and ground state.", "The gap of an oxide of Zn, Cd, In or tetravalent Sn in r²SCAN is often half the real one.", "With spin–orbit coupling a gap in r²SCAN is usually too narrow, so it needn't be nearer the real one than the gap without."], "structure": {"cell": {"a": 5.903, "b": 3.37, "c": 5.858, "beta": 109.58}, "sites": [["Na", "1a", 0, 0, 0], ["Na", "1e", 0.5, 0.5, 0], ["Bi", "1f", 0, 0.5, 0.5], ["In", "1g", 0.5, 0, 0.5], ["O", "2m", 0.2648, 0, 0.7252], ["O", "2n", 0.2761, 0.5, 0.2834]], "relaxed_in": "r²SCAN", "starting_structure": "a calculated one from the Alexandria database"}, "values": {"filled_shells": {"Bi 6s": {"electrons_per_atom": 1.8, "centre_eV": -8.62, "lower_mark_eV": -10.0, "upper_mark_eV": -0.3}, "Bi 6p": {"electrons_per_atom": 1.4, "centre_eV": -4.23, "lower_mark_eV": -5.1, "upper_mark_eV": -3.0}, "In 5s": {"electrons_per_atom": 0.6, "centre_eV": -5.53, "lower_mark_eV": -5.8, "upper_mark_eV": -5.1}, "In 5p": {"electrons_per_atom": 0.7, "centre_eV": -3.89, "lower_mark_eV": -5.3, "upper_mark_eV": -2.7}, "O 2p": {"electrons_per_atom": 5.1, "centre_eV": -2.85, "lower_mark_eV": -5.1, "upper_mark_eV": -1.3}}, "shares_within_0.3_eV_of_the_valence_band_top_percent": {"O 2p": 79, "Bi 6s": 18, "the rest": 3}, "shares_within_0.3_eV_of_the_conduction_band_bottom_percent": {"Bi 6p": 46, "O 2p": 16, "In 5p": 11, "In 5s": 2, "Bi 6s": 1, "the rest": 24}, "shares_of_the_highest_filled_state_percent": {"O 2p": 79, "Bi 6s": 20, "the rest": 1}, "shares_of_the_lowest_empty_state_percent": {"Bi 6p": 47, "O 2p": 15, "In 5p": 13, "the rest": 25}}, "ground_state": {"method": "r²SCAN", "program": "our DFT code", "energy_above_hull_meV_per_atom": 81, "magnetic_order": "none"}, "run_times": {"this_property": ["Our DFT code, r²SCAN single point with density of states (8 atoms, 200 k-points, 1,700-point k-mesh for the density of states): 14 s on 16 vCPUs (Intel Xeon)."]}}